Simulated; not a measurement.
{"formula": "BiZrIrO6", "space_group": "P-31c", "property": "orbital make-up of the electronic states", "method": {"name": "r²SCAN, with Löwdin's projections of the states", "program": "our DFT code", "known_error": "In our tests on 61 crystals, our DFT code and VASP agreed within 0.05 eV on a centre and 1 point on a share nine times in ten, but another choice of orbitals often changes a share by 10 to 60% of itself, and typically moves a centre by 0.1 eV, or by 0.3 for an early metal's d and 0.7 for a metal's p."}, "notes": ["Our DFT code projects the states on free atoms' orbitals, made orthogonal by Löwdin's method, and our own script averages over energy, so counts and shares are approximate.", "A shell's centre is the mean energy of the middle 80% of its filled states, over all its element's atoms, and its marks are the means around their 10% and 90% points. Its count includes its share of the bonds, so a formally empty shell has one too.", "What a shell has below the lowest energy that is counted, as in the 2s bands of N, O and F, is left out, so its count can be short.", "Energies are from the Fermi level, and states are counted down to −12 eV, or −17 for Bi 6s. A shell may have gaps between its marks, so its centre is a mean and needn't be a level. Weight in a distant band can pull a mark far out, and the centre too.", "Densities of states are of both spins, and are converged to about 5%, except beside narrow peaks and in dips. Those at the Fermi level are averaged over about 0.1 eV, so beside a steep edge they take in its tail.", "The rest of the states lies in shells that aren't named, such as most elements' outer s, or in no orbital, as between the atoms. Most metals' empty p shells aren't projected on, so their neighbours' counts and shares take in part of that weight.", "These states are calculated without spin–orbit coupling, which would split Bi 6p and Ir 5d.", "The remaining notes are on the crystal's structure and ground state.", "Without a U, r²SCAN can turn an insulating oxide or halide with moments into a metal.", "The magnetic orders were compared without spin–orbit coupling, which is strong on Ir, and can change which is lowest.", "r²SCAN can give a metal moments that are too large, or that the real one lacks, and can choose the wrong order."], "caution": "The crystal's structure or ground state is in some doubt; see the notes after the results.", "structure": {"cell": {"a": 5.328, "c": 9.907}, "sites": [["Bi", "2b", 0, 0, 0], ["Zr", "2c", "1/3", "2/3", 0.25], ["Ir", "2d", "2/3", "1/3", 0.25], ["O", "12i", 0.0178, 0.3692, 0.6386]], "relaxed_in": "r²SCAN", "starting_structure": "a calculated one from the Alexandria database"}, "values": {"filled_shells": {"Bi 6s": {"electrons_per_atom": 1.8, "centre_eV": -9.06, "lower_mark_eV": -10.7, "upper_mark_eV": -1.7}, "Bi 6p": {"electrons_per_atom": 1.2, "centre_eV": -5.03, "lower_mark_eV": -7.1, "upper_mark_eV": -1.7}, "Zr 4d": {"electrons_per_atom": 1.7, "centre_eV": -4.68, "lower_mark_eV": -6.8, "upper_mark_eV": -2.1}, "Ir 5d": {"electrons_per_atom": 6.4, "centre_eV": -4.52, "lower_mark_eV": -7.0, "upper_mark_eV": -0.5}, "O 2p": {"electrons_per_atom": 4.9, "centre_eV": -3.96, "lower_mark_eV": -6.7, "upper_mark_eV": -1.7}}, "states_at_the_fermi_level_per_eV_per_atom": 0.27, "mean_states_per_eV_per_atom_in_ranges_from_the_fermi_level": {"−1.5 to 0 eV": 0.32, "−0.3 to 0 eV": 0.3, "0 to 0.3 eV": 0.42, "0 to 1.5 eV": 0.15}, "shares_at_the_fermi_level_percent": {"Ir 5d": 53, "O 2p": 39, "Bi 6p": 3, "Zr 4d": 2, "Bi 6s": 1, "the rest": 2}, "states_at_the_fermi_level_per_eV_per_atom_of_its_element": {"Bi 6s": 0.013, "Bi 6p": 0.077, "Zr 4d": 0.054, "Ir 5d": 1.26, "O 2p": 0.16}}, "ground_state": {"method": "r²SCAN", "program": "our DFT code", "energy_above_hull_meV_per_atom": 114, "magnetic_order": "ferromagnetic"}, "notes_on_the_results": {"notes": ["Within 1.5 eV of the Fermi level the density of states, per eV and atom and averaged over about 0.1 eV, is highest (0.48) at +0.25 eV. It stays above half of that from −1.33 to +0.47 eV. Within 1.5 eV of the Fermi level it is lowest (0.000) at the upper end of that range.", "The remaining notes are on the crystal's structure and ground state.", "The Ir ions lie on a symmetry axis and, by a rough count from the net moment, may have their d level partly filled. Uniform strains that split it led to no clearly lower state, but no run started from a Jahn–Teller distortion that alternates from ion to ion. So r²SCAN could have missed a gap that needs such a distortion, or an order of the orbitals or charges.", "Spin–orbit coupling takes the ground state's density of states at the Fermi level from 0.27 to 0.18 per eV per atom."]}, "run_times": {"this_property": ["Our DFT code, r²SCAN single point with density of states (18 atoms, 256 k-points, 1,372-point k-mesh for the density of states, spin-polarised): 94 s on 16 vCPUs (Intel Xeon)."]}}